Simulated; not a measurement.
{"series": "Cu in place of Al at the interfaces of RuAl (CsCl type)", "what_changes": "the other material or the faces that meet", "about": "These values are gathered from the members' own records, and the series may have further members that aren't given here. A pair of members is compared in the methods that have both. The methods disagree on it if two put it in opposite orders, each by more than any stated margin, and it's otherwise too close to tell if one is within that margin. Signs are counted likewise. A percentage is null where the mean size is within the margin. Agreement between methods doesn't show that they're right.", "quantities": [{"quantity": "segregation energy, in eV: the guest's lowest form at the interface less its lowest in the bulk, so negative where it's bound", "methods_and_checks": ["r²SCAN relaxations, from a learned potential's search, with the other methods as single points on those structures, scaled to their own lattices. They're at 0 K, with one guest in a small periodic cell. A guest is kept to its named sort of site, in the bulk too, though it may prefer another. In our tests on 6 cases at interfaces, twice the area moved the lowest segregation energy by 0.04 eV on average (8% of the mean size, and at most 0.11 eV), and the change in the work of separation by 0.07 eV on average (8% of the mean size, and at most 0.18 eV). Harder searches on other potentials found a form over 0.05 eV lower, in the bulk or at the interface, in none of 20 random cases, and on the faces in 4 of 20. None of those tests had a compound wire or SiO2. Too few measurements could be compared to pass or fail our segregation energies at interfaces. Against the only one, a loosely measured enthalpy at Al's interface with Al₂O₃, r²SCAN bound the guest too weakly, by 57% of the measured size."], "members": [{"member": "coincidence interface of RuAl(110) with N-terminated TiN(111)", "r²SCAN": -0.26, "PBEsol": -0.18, "RPBE": -0.2}, {"member": "coincidence interface of RuAl(110) with Si-terminated 3C-SiC(111)", "note": "In r²SCAN, at the interface, the cell without the guest is magnetic, which may be an artefact.", "r²SCAN": -0.91, "PBEsol": -0.85, "RPBE": -0.8}, {"member": "coincidence interface of RuAl(110) with Ti-terminated TiN(111)", "r²SCAN": -0.45, "PBEsol": -0.42, "RPBE": -0.43}, {"member": "coincidence interface of RuAl(110) with Ti(0001)", "note": "Some forms at the interface were set aside, since their host stayed below the clean cell's energy without the guest. So that cell isn't its own lowest form. A form at the interface that relaxed about 1.0 eV lower isn't counted, since in it the host took a lower form of its own, whose gain isn't in that figure.", "r²SCAN": -0.6, "PBEsol": -0.58, "RPBE": -0.59}, {"member": "coincidence interface of RuAl(110) with Ta-terminated WC-type TaN(0001)", "r²SCAN": -0.46, "PBEsol": -0.46, "RPBE": -0.47}, {"member": "metastable form of the coincidence interface of RuAl(110) with O-terminated α-quartz SiO2(0001)", "note": "The clean interface is only metastable. In r²SCAN, at the interface, the final single point has forces of up to 0.35 eV/Å, so the form may lie somewhat lower. In r²SCAN and RPBE, at the interface, the cell without the guest is magnetic, which may be an artefact. The clean interface already has Ru on sites of the crystal's Al (0.5 to 2.6 Å from the plane). Sites here are named by their atoms in the clean cell. So a guest or vacancy in such an atom's place is really on the other sublattice, and its binding includes that antisite's removal, while the other element in its place restores the crystal's order.", "r²SCAN": -0.76, "PBEsol": -0.5, "RPBE": -0.85}, {"member": "coincidence interface of RuAl(110) with O-terminated α-quartz SiO2(0001)", "note": "In r²SCAN, at the interface, the final single point has forces of up to 0.27 eV/Å, so the form may lie somewhat lower. In r²SCAN and RPBE, at the interface, the cell without the guest is magnetic, which may be an artefact. The clean interface already has Ru on sites of the crystal's Al (2.4 to 2.6 Å from the plane). Sites here are named by their atoms in the clean cell. So a guest or vacancy in such an atom's place is really on the other sublattice, and its binding includes that antisite's removal, while the other element in its place restores the crystal's order.", "r²SCAN": -0.76, "PBEsol": -0.55, "RPBE": -0.78}], "agreement": {"margin": 0.05, "all methods": {"on_each_member's_sign": {"agree": 7, "disagree": 0}, "on_each_pair's_order": {"agree": 14, "disagree": 1, "too_close_to_tell": 6}}, "PBEsol against r²SCAN": {"on_each_member's_sign": {"agree": 7, "disagree": 0}, "on_each_pair's_order": {"agree": 16, "disagree": 1, "too_close_to_tell": 4}, "mean_difference": 0.0943, "mean_absolute_difference_as_percent_of_the_mean_size": 15.7, "mean_absolute_difference_in_changes_between_members_as_percent_of_their_mean_size": 42.2}, "RPBE against r²SCAN": {"on_each_member's_sign": {"agree": 7, "disagree": 0}, "on_each_pair's_order": {"agree": 17, "disagree": 0, "too_close_to_tell": 4}, "mean_difference": 0.0114, "mean_absolute_difference_as_percent_of_the_mean_size": 7.6, "mean_absolute_difference_in_changes_between_members_as_percent_of_their_mean_size": 27.5}}}, {"quantity": "change in the ideal work of separation, in eV for each guest, when the interface is parted into two free faces, with the guest on the face of the wire", "methods_and_checks": ["r²SCAN relaxations, from a learned potential's search, with the other methods as single points on those structures, scaled to their own lattices. They're at 0 K, with one guest in a small periodic cell. A guest is kept to its named sort of site, in the bulk too, though it may prefer another. In our tests on 6 cases at interfaces, twice the area moved the lowest segregation energy by 0.04 eV on average (8% of the mean size, and at most 0.11 eV), and the change in the work of separation by 0.07 eV on average (8% of the mean size, and at most 0.18 eV). Harder searches on other potentials found a form over 0.05 eV lower, in the bulk or at the interface, in none of 20 random cases, and on the faces in 4 of 20. None of those tests had a compound wire or SiO2. This sort missed its lab check, of the sign of a guest's effect on adhesion. With the guest in the lowest form that counted on either face, r²SCAN (in some cases r²SCAN+rVV10) had the right sign in 12 of 13 cases where it lowers a measured adhesion, and in 6 of 11 where it raises one (3 of 11 before we found values on oxides' faces unsound, and stopped counting them). With the guest kept on the wire's face those were 9 of 13 and 9 of 11. Most of the measurements are loose, and a bare face can be far more reactive than a real one."], "members": [{"member": "coincidence interface of RuAl(110) with N-terminated TiN(111)", "note": "In r²SCAN, on the faces, the cell without the guest is magnetic, which may be an artefact. In r²SCAN, on the faces, the final single point has forces of up to 0.31 eV/Å, so the form may lie somewhat lower.", "r²SCAN": 0.0, "PBEsol": 0.0, "RPBE": -0.09}, {"member": "coincidence interface of RuAl(110) with Si-terminated 3C-SiC(111)", "note": "In r²SCAN, at the interface, the cell without the guest is magnetic, which may be an artefact. In r²SCAN, PBEsol and RPBE, on the faces, the cell without the guest is magnetic, and the guest can change its moments. ", "r²SCAN": 0.62, "PBEsol": 0.69, "RPBE": 0.54}, {"member": "coincidence interface of RuAl(110) with Ti-terminated TiN(111)", "note": "In r²SCAN, PBEsol and RPBE, on the faces, the cell without the guest is magnetic, and the guest can change its moments. The clean RuAl parts more easily within itself, so this isn't where the joint would break, and its own atoms may also gain by staying on the other face.", "r²SCAN": 0.17, "PBEsol": 0.27, "RPBE": 0.18}, {"member": "coincidence interface of RuAl(110) with Ti(0001)", "note": "Some forms at the interface were set aside, since their host stayed below the clean cell's energy without the guest. So that cell isn't its own lowest form. A form at the interface that relaxed about 1.0 eV lower isn't counted, since in it the host took a lower form of its own, whose gain isn't in that figure. In r²SCAN, PBEsol and RPBE, on the faces, the cell without the guest is magnetic, and the guest can change its moments. The clean RuAl parts more easily within itself, so this isn't where the joint would break, and its own atoms may also gain by staying on the other face.", "r²SCAN": 0.31, "PBEsol": 0.42, "RPBE": 0.33}, {"member": "coincidence interface of RuAl(110) with Ta-terminated WC-type TaN(0001)", "note": "In r²SCAN, on the faces, the cell without the guest is magnetic, which may be an artefact. In r²SCAN, on the faces, the program questioned a state or an energy (lower_state_not_reached). In r²SCAN, on the faces, the final single point has forces of up to 0.54 eV/Å, so the form may lie somewhat lower. The clean RuAl parts more easily within itself, so this isn't where the joint would break, and its own atoms may also gain by staying on the other face.", "r²SCAN": 0.2, "PBEsol": 0.29, "RPBE": 0.19}, {"member": "metastable form of the coincidence interface of RuAl(110) with O-terminated α-quartz SiO2(0001)", "note": "The clean interface is only metastable. In r²SCAN, at the interface, the final single point has forces of up to 0.35 eV/Å, so the form may lie somewhat lower. In r²SCAN and RPBE, at the interface, the cell without the guest is magnetic, which may be an artefact. In r²SCAN, PBEsol and RPBE, on the faces, the cell without the guest is magnetic, and the guest can change its moments. The clean RuAl parts more easily within itself, so this isn't where the joint would break, and its own atoms may also gain by staying on the other face. So its faces are metastable, and the value of a guest that disturbs them is unsure by up to about 2.1 eV. The bare oxygen-rich face is far more reactive than a real one, and the lowest way of pairing its oxygens wasn't searched for. The clean interface already has Ru on sites of the crystal's Al (0.5 to 2.6 Å from the plane). Sites here are named by their atoms in the clean cell. So a guest or vacancy in such an atom's place is really on the other sublattice, and its binding includes that antisite's removal, while the other element in its place restores the crystal's order.", "r²SCAN": -0.92, "PBEsol": -1.04, "RPBE": -0.83}, {"member": "coincidence interface of RuAl(110) with O-terminated α-quartz SiO2(0001)", "note": "In r²SCAN, at the interface, the final single point has forces of up to 0.27 eV/Å, so the form may lie somewhat lower. In r²SCAN and RPBE, at the interface, the cell without the guest is magnetic, which may be an artefact. In r²SCAN and RPBE, on the faces, the cell without the guest is magnetic, which may be an artefact. The clean RuAl parts more easily within itself, so this isn't where the joint would break, and its own atoms may also gain by staying on the other face. So its faces are metastable, and the value of a guest that disturbs them is unsure by up to about 1.3 eV. The bare oxygen-rich face is far more reactive than a real one, and the lowest way of pairing its oxygens wasn't searched for. The clean interface already has Ru on sites of the crystal's Al (2.4 to 2.6 Å from the plane). Sites here are named by their atoms in the clean cell. So a guest or vacancy in such an atom's place is really on the other sublattice, and its binding includes that antisite's removal, while the other element in its place restores the crystal's order.", "r²SCAN": -1.0, "PBEsol": -1.05, "RPBE": -0.95}], "agreement": {"margin": 0.05, "all methods": {"on_each_member's_sign": {"agree": 6, "disagree": 0, "too_close_to_tell": 1}, "on_each_pair's_order": {"agree": 19, "disagree": 0, "too_close_to_tell": 2}}, "PBEsol against r²SCAN": {"on_each_member's_sign": {"agree": 6, "disagree": 0, "too_close_to_tell": 1}, "on_each_pair's_order": {"agree": 19, "disagree": 0, "too_close_to_tell": 2}, "mean_difference": 0.0286, "mean_absolute_difference_as_percent_of_the_mean_size": 16.8, "mean_absolute_difference_in_changes_between_members_as_percent_of_their_mean_size": 14.4}, "RPBE against r²SCAN": {"on_each_member's_sign": {"agree": 6, "disagree": 0, "too_close_to_tell": 1}, "on_each_pair's_order": {"agree": 20, "disagree": 0, "too_close_to_tell": 1}, "mean_difference": -0.00143, "mean_absolute_difference_as_percent_of_the_mean_size": 10.9, "mean_absolute_difference_in_changes_between_members_as_percent_of_their_mean_size": 11.0}}}, {"quantity": "change in the ideal work of separation, in eV for each guest, when the interface is parted into two free faces, with the guest on the face of the other material", "methods_and_checks": ["r²SCAN relaxations, from a learned potential's search, with the other methods as single points on those structures, scaled to their own lattices. They're at 0 K, with one guest in a small periodic cell. A guest is kept to its named sort of site, in the bulk too, though it may prefer another. In our tests on 6 cases at interfaces, twice the area moved the lowest segregation energy by 0.04 eV on average (8% of the mean size, and at most 0.11 eV), and the change in the work of separation by 0.07 eV on average (8% of the mean size, and at most 0.18 eV). Harder searches on other potentials found a form over 0.05 eV lower, in the bulk or at the interface, in none of 20 random cases, and on the faces in 4 of 20. None of those tests had a compound wire or SiO2. This sort missed its lab check, of the sign of a guest's effect on adhesion. With the guest in the lowest form that counted on either face, r²SCAN (in some cases r²SCAN+rVV10) had the right sign in 12 of 13 cases where it lowers a measured adhesion, and in 6 of 11 where it raises one (3 of 11 before we found values on oxides' faces unsound, and stopped counting them). With the guest kept on the wire's face those were 9 of 13 and 9 of 11. Most of the measurements are loose, and a bare face can be far more reactive than a real one."], "members": [{"member": "coincidence interface of RuAl(110) with N-terminated TiN(111)", "note": "In r²SCAN, on the faces, the cell without the guest is magnetic, which may be an artefact. In r²SCAN, on the faces, the final single point has forces of up to 0.31 eV/Å, so the form may lie somewhat lower.", "r²SCAN": 0.95, "PBEsol": 0.91, "RPBE": 1.01}, {"member": "coincidence interface of RuAl(110) with Si-terminated 3C-SiC(111)", "note": "In r²SCAN, at the interface, the cell without the guest is magnetic, which may be an artefact. In r²SCAN, PBEsol and RPBE, on the faces, the cell without the guest is magnetic, and the guest can change its moments. ", "r²SCAN": 2.05, "PBEsol": 2.11, "RPBE": 1.68}, {"member": "coincidence interface of RuAl(110) with Ti-terminated TiN(111)", "note": "In r²SCAN, PBEsol and RPBE, on the faces, the cell without the guest is magnetic, and the guest can change its moments. The clean RuAl parts more easily within itself, so this isn't where the joint would break, and its own atoms may also gain by staying on the other face.", "r²SCAN": 1.48, "PBEsol": 1.86, "RPBE": 1.3}, {"member": "coincidence interface of RuAl(110) with Ti(0001)", "note": "Some forms at the interface were set aside, since their host stayed below the clean cell's energy without the guest. So that cell isn't its own lowest form. A form at the interface that relaxed about 1.0 eV lower isn't counted, since in it the host took a lower form of its own, whose gain isn't in that figure. In r²SCAN, PBEsol and RPBE, on the faces, the cell without the guest is magnetic, and the guest can change its moments. The clean RuAl parts more easily within itself, so this isn't where the joint would break, and its own atoms may also gain by staying on the other face.", "r²SCAN": 1.67, "PBEsol": 1.84, "RPBE": 1.39}, {"member": "coincidence interface of RuAl(110) with Ta-terminated WC-type TaN(0001)", "note": "In r²SCAN, on the faces, the cell without the guest is magnetic, which may be an artefact. In r²SCAN, on the faces, the program questioned a state or an energy (lower_state_not_reached). In r²SCAN, on the faces, the final single point has forces of up to 0.54 eV/Å, so the form may lie somewhat lower. The clean RuAl parts more easily within itself, so this isn't where the joint would break, and its own atoms may also gain by staying on the other face.", "r²SCAN": 1.27, "PBEsol": 1.53, "RPBE": 1.01}], "agreement": {"margin": 0.05, "all methods": {"on_each_member's_sign": {"agree": 5, "disagree": 0}, "on_each_pair's_order": {"agree": 8, "disagree": 0, "too_close_to_tell": 2}}, "PBEsol against r²SCAN": {"on_each_member's_sign": {"agree": 5, "disagree": 0}, "on_each_pair's_order": {"agree": 9, "disagree": 0, "too_close_to_tell": 1}, "mean_difference": 0.166, "mean_absolute_difference_as_percent_of_the_mean_size": 12.3, "mean_absolute_difference_in_changes_between_members_as_percent_of_their_mean_size": 40.0}, "RPBE against r²SCAN": {"on_each_member's_sign": {"agree": 5, "disagree": 0}, "on_each_pair's_order": {"agree": 9, "disagree": 0, "too_close_to_tell": 1}, "mean_difference": -0.206, "mean_absolute_difference_as_percent_of_the_mean_size": 15.5, "mean_absolute_difference_in_changes_between_members_as_percent_of_their_mean_size": 36.9}}}]}